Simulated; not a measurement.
{"formula": "YWB4", "space_group": "Pbam", "property": "surface energy and band edges", "of": {"face": "(0 1 0)", "termination": "B, with B at 0.08 Å and Y at 0.51 Å beneath it as cut"}, "method": {"name": "r²SCAN on a slab, with HSE06 for the band edges that are marked so", "program": "dft", "known_error": "In our tests on ten faces, ionisation energies were on average 0.4 eV off in HSE06 and 0.8 in r²SCAN, and up to 1.1 and 1.7 too low (MgO), and seven faces' affinities 0.3 and 0.4 eV off on average, and up to 0.9 and 1.2; the surface energy is untested."}, "notes": ["The band edges given are the crystal's own.", "Broken B–B bonds may be left dangling, and a face that rebonds can have a far lower energy and other band edges.", "The surface stress is rough: in our test on one face of a metal, it went from 0.8 to 1.9 N/m with the mesh and the thickness.", "The cut breaks 36.6 Y–B (2.73 to 2.81 Å), 9.2 B–B (1.82 Å) and 9.2 Y–W (3.11 Å) bonds per nm², for the two new faces together.", "The slab is bare and stoichiometric. A learned potential (PET-OMat) chose its cut and starting positions, from which r²SCAN relaxed it, with its middle held. A reconstruction may have been missed.", "The values leave out spin–orbit coupling.", "The remaining notes are on the crystal's structure and ground state.", "In an intermetallic compound, boride, carbide or silicide of a transition metal, the gap in r²SCAN can be too wide as well as too narrow."], "caution": "Some of these results are doubtful; see the notes after them.", "structure": {"cell": {"a": 6.03, "b": 11.653, "c": 3.62}, "sites": [["Y", "4g", 0.1272, 0.1494, 0], ["W", "4g", 0.1297, 0.4161, 0], ["B", "4h", 0.024, 0.693, 0.5], ["B", "4h", 0.1136, 0.5472, 0.5], ["B", "4h", 0.1341, 0.9681, 0.5], ["B", "4h", 0.214, 0.8139, 0.5]], "relaxed_in": "r²SCAN", "starting_structure": "a calculated one from the Materials Project", "slab": {"atoms": 48, "thickness_A": 23.3, "surface_cell": {"a": 3.62, "b": 6.03, "gamma": 90.0}}}, "values": {"surface_energy_J_per_m2": 2.73, "ionisation_energy_eV": 4.45, "electron_affinity_eV": 4.16, "ionisation_energy_hse06_eV": 4.59, "electron_affinity_hse06_eV": 4.16, "work_function_eV": 4.32, "gap_at_face_eV": 0.0, "tensile_surface_stress_averaged_over_directions_N_per_m": 0.0, "outer_atoms_move_out_from_slab_middle_A": {"B": -0.16}}, "ground_state": {"method": "r²SCAN", "program": "dft", "energy_above_hull_meV_per_atom": 0, "magnetic_order": "none"}, "notes_on_the_results": {"notes": ["The face has states of its own at the Fermi level. Moments or a larger reconstruction could open a gap and lower the energy.", "HSE06 was run on a mesh that is coarse for a slab with no gap, so its band edges are less sure."]}, "run_times": {"this_property": ["The learned potential PET-OMat, first guess at the structure, which DFT may not use (24 atoms): 8 s on 4 vCPUs (Intel Xeon).", "The learned potential PET-OMat, screening and relaxations of candidate slabs, 3 runs (at most 128 atoms): from 71 s (1 face) to 3.6 min (14 faces) on 16 vCPUs (AMD EPYC), summing to 6.2 min.", "r²SCAN relaxation in a fixed cell, 2 runs (120 atoms, cell with vacuum): 5 s (12 k-points, 5 steps) and 7 s (6 k-points, 13 steps) on one H100 GPU.", "r²SCAN relaxation in a fixed cell, 2 runs (24 atoms, cell with vacuum): 29 s (28 k-points, 6 steps) and 88 s (60 k-points, 4 steps) on 4 vCPUs.", "r²SCAN single point (120 atoms, 30 k-points, cell with vacuum): 6 s on one H100 GPU.", "r²SCAN single point, 3 runs (24 atoms): from 44 s (810 k-points) to 4.2 min (870 k-points) on 4 vCPUs, summing to 6.2 min.", "r²SCAN relaxation in a fixed cell, 5 runs (cell with vacuum): from 28 s (48 atoms, 14 k-points, 6 steps) to 4.7 min (192 atoms, 12 k-points, 7 steps) on 16 vCPUs, summing to 7.7 min.", "r²SCAN single point, 7 runs: from 17 s (24 atoms, 825 k-points) to 7.1 min (192 atoms, 30 k-points, cell with vacuum) on 16 vCPUs, summing to 13 min.", "r²SCAN single point (24 atoms, 24 k-points, cell with vacuum): 30 s on 4 vCPUs (Intel Xeon).", "HSE06 single point with band energies, 3 runs (24 atoms, 64 k-points): from 31 s (bands at 8 k-points) to 70 s (bands at 6 k-points) on 16 vCPUs, summing to 2.4 min.", "r²SCAN single point with band energies, 2 runs (24 atoms, bands at 1 k-point): 8 s (64 k-points) and 9 s (72 k-points) on 4 vCPUs (AMD EPYC).", "HSE06 single point, 3 runs (cell with vacuum): from 75 s (24 atoms, 24 k-points) to 13 min (120 atoms, 6 k-points) on 16 vCPUs, summing to 18 min.", "Together these used 13 vCPU-hours and 18 s of an H100.", "These runs were for 3 cuts of its faces together."]}}